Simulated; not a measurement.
{"fragment": "H", "formula": "H", "face": "Mo₃Si(110)", "about": "Part of a network of reactions for the thermal atomic layer deposition of Mo3Si on itself. The slab was cut from the crystal at rev-vdW-DF2's lattice (a = 4.891 Å), and is 6.7 Å thick, with its lowest 44% of atoms held and Si outermost. In rev-vdW-DF2 it had the lowest surface energy of 15 endings of 5 low-index faces that aren't polar, each in its smallest cell, at chemical potentials midway between those of the film's equilibria with its two neighbouring solids. In rev-vdW-DF2's tests of this slab with Cl, CO and an adatom, a finer k-mesh than the energies' moved an energy of adsorption by up to 0.008 eV (0.5%), a wider cell (where the site was the same) by 0.005 eV (0.3%), and more held layers by 0.05 eV (3.1%), where the percentages are of those energies' mean size.", "method": "Plane-wave PAW DFT. rev-vdW-DF2 made the structures and vibrations, from starts that learned potentials proposed, and r²SCAN+rVV10, optB88-vdW and RPBE are single points on those structures. optB88-vdW is close kin to rev-vdW-DF2, so their agreement shows little, and RPBE has no dispersion, so it binds large fragments too weakly. A star marks what is adsorbed. Each fragment is alone in its cell on a clean face, where a film that grows is crowded and rough. Energies are electronic, with no zero-point energy unless they say so. The slab is Mo48Si24, with its lowest 32 atoms held, in a cell of 1.35 nm² by 22.5 Å, with a dipole correction. Its k-mesh is 2×2 shifted for structures and 3×3 shifted for energies, which are extrapolated from a Gaussian smearing of 0.2 eV. Each energy had a search for lower electronic states. rev-vdW-DF2's also tested for a magnet, and the other methods have spin only where it found one. Free molecules and solids were relaxed in rev-vdW-DF2 too, in cells and meshes of their own, and each method has one cutoff for them and the slab. Atoms count as bonded within 1.22 times the sum of their covalent radii plus 0.1 Å, and hollows of different stacking aren't told apart. Wavenumbers are with the slab held still, so by the reduced mass the stretch of a bond to one of its atoms is too low, by up to about half where that atom is much the lighter.", "search": "The learned potential PET-MAD relaxed 32 starts, which were made by docking it at random sites. Another learned potential relaxed 48 more starts. DFT relaxed 5 of the proposed structures.", "known_errors": ["Against 9 binding energies of H, O and small molecules on Ru, Rh and Ir, derived from measurements, the mean absolute error was 0.33 eV (29% of the mean size) in rev-vdW-DF2, 0.49 (43%) in r²SCAN+rVV10, 0.33 (29%) in optB88-vdW and 0.29 (25%) in RPBE. In rev-vdW-DF2, all of them were too strong. RPBE's error is mostly that of NH₃ and two alkanes, which it binds too weakly or not at all. In rev-vdW-DF2, 7 differences between them of over 0.2 eV (0.61 on average) were 25% off, and 100% had the right sign. So rev-vdW-DF2 missed our pass mark (0.2 eV and 25%, with differences under 50% off and 85% right in sign). Trends between faces are barely tested. No measured case had a halogen, a precursor or a large ligand, or was on Mo or a compound.", "A random 75 early fragments were searched again, about three times as hard and from another seed. In rev-vdW-DF2 that found a state over 0.1 eV lower (3% of a mean formation energy) in 6 of them, by at most 0.8 eV. The larger ones among them had had about 50 to 65 starts on PET-MAD, where later ones have 112."], "formation_energy_eV": {"reaction": "0.5 H2(g) → H*", "rev-vdW-DF2": -0.09, "r²SCAN+rVV10": -0.14, "optB88-vdW": -0.02, "RPBE": 0.07, "range": "0.21 eV, of values near zero (0.12 eV without RPBE)", "signs": "differ, but only by RPBE's"}, "in_rev-vdW-DF2": {"bonded": "H to 3 Mo", "bonds_to_the_slab_Å": {"H1–Mo(s)": [1.93, 1.93, 1.93]}, "bader_charge_e": -0.38, "work_function_eV": {"clean": 4.7, "with_it": 4.69}, "d_band_centre_of_the_bonded_atoms_when_clean_eV": -0.36, "largest_move_of_a_slab_atom_Å": 0.05, "wavenumbers_cm-1": "872 961 1217", "poses_and_their_eV_above_it_on_the_structures_mesh": [["H to 3 Mo", 0.0], ["H to 1 Si", 0.05], ["H to 1 Mo and 1 Si", 0.06], ["H to 2 Mo and 1 Si", 0.19], ["H to 2 Mo and 1 Si", 0.27]], "structure_Å": "H1 0.00 0.00 -0.19; Mo(s) 0.64 -1.24 -1.52; Mo(s) -1.39 0.19 -1.52; Mo(s) 1.10 1.55 -0.55"}, "run_times": ["a search for a fragment's poses with the learned potential PET-MAD (73 atoms): 51 s on 16 vCPUs (AMD EPYC).", "relaxations with a learned potential, and not DFT (73 atoms): 3 s on one shared H100.", "rev-vdW-DF2 relaxation of a slab, 6 runs (72 to 73 atoms): 31 to 70 s each on 16 vCPUs (AMD EPYC).", "rev-vdW-DF2 single point on a slab, with a search for lower electronic states, 4 runs (72 to 73 atoms): 19 to 346 s each on 16 vCPUs (AMD EPYC).", "r²SCAN+rVV10 single point on a slab, with a search for lower electronic states, 2 runs (72 to 73 atoms): 95 to 131 s each on 16 vCPUs (AMD EPYC).", "optB88-vdW single point on a slab, with a search for lower electronic states, 2 runs (72 to 73 atoms): 30 to 43 s each on 16 vCPUs (AMD EPYC).", "RPBE single point on a slab, with a search for lower electronic states, 2 runs (72 to 73 atoms): 29 to 39 s each on 16 vCPUs (AMD EPYC).", "rev-vdW-DF2 force constants of an adsorbate by finite differences in the DFT code (73 atoms): 95 s on 16 vCPUs (AMD EPYC)."]}